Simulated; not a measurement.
{"formula": "CaAg3Ga2", "space_group": "Cmmm", "property": "relaxed structure and formation energy", "method": {"name": "r²SCAN", "program": "dft", "known_error": "On alloys and other crystals with few anions or none in our tests, it missed measured formation enthalpies by 0.05 eV per atom and volumes by 1.5% on average. Its competing phases and elements may have used one too. Put on one zero, their energies agreed within 0.13 meV per atom in nine of ten, but about one magnetic run in fifty ended in another state."}, "notes": ["A learned potential took the relaxation's first steps, and DFT finished it. No distortion of lower symmetry was looked for, except any that an order of spins or orbitals brings, so the crystal may be unstable against one.", "The hull is built from a list of measured and predicted phases of these elements, in the same method. Most of those were relaxed by a learned potential and then loosely by DFT, which in a few left the potential's cell as it was.", "In our tests the cohesive energies of 22 transition metals missed by 0.4 eV per atom on average, and a compound carries its elements' errors in proportion.", "The states at the Fermi level are averaged over about 0.1 eV.", "A label such as Ag1 counts that element's sites, in the structure's order.", "The formation energy is relative to fcc Ca, fcc Ag and α-Ga.", "Our list of phases has no other structure of this formula, so none was compared."], "structure": {"cell": {"a": 5.321, "b": 9.716, "c": 4.521}, "sites": [["Ca", "2a", 0, 0, 0], ["Ag", "2c", 0.5, 0, 0.5], ["Ag", "4i", 0, 0.3223, 0], ["Ga", "4f", 0.25, 0.25, 0.5]], "relaxed_in": "r²SCAN", "before_relaxation": {"source": "a calculated one, made by putting other elements into a structure from the Materials Project or the Crystallography Open Database and relaxing it with the learned potential PET-OMat", "space_group": "Cmmm", "cell": {"a": 5.259, "b": 9.972, "c": 4.618}, "sites": [["Ca", "2a", 0, 0, 0], ["Ag", "2c", 0.5, 0, 0.5], ["Ag", "4i", 0, 0.3247, 0], ["Ga", "4f", 0.25, 0.25, 0.5]]}}, "values": {"formation_energy_eV_per_atom": -0.253, "energy_above_hull_meV_per_atom": 47, "cohesive_energy_eV_per_atom": 2.98, "band_gap_eV": 0.0, "states_at_fermi_level_per_eV_per_atom": 0.33, "unenhanced_sommerfeld_coefficient_mJ_per_K2_per_mol_of_atoms": 0.79, "density_g_per_cm3": 7.15, "volume_Å3_per_atom": 19.48, "magnetic_order": "none", "dimensions_of_bonding": 3, "is_polar": false, "nearest_neighbours_Å": {"Ga–Ga": 2.66, "Ag–Ga": 2.72, "Ca–Ag": 3.13}, "neighbours": {"Ca": "10 Ag (2 at 3.13, 4 at 3.17 and 4 at 3.49 Å) and 8 Ga at 3.57 Å", "Ag1": "4 Ga at 2.77 Å, 4 Ag at 2.84 Å and 4 Ca at 3.49 Å [distorted icosahedron]", "Ag2": "4 Ga at 2.72 Å, 5 Ag (2 at 2.84, 2 at 3.01 and 1 at 3.45 Å) and 3 Ca (1 at 3.13 and 2 at 3.17 Å)", "Ga": "2 Ga at 2.66 Å, 6 Ag (4 at 2.72 and 2 at 2.77 Å) and 4 Ca at 3.57 Å [distorted icosahedron]"}, "lowest_mixture_of_other_formulas": [{"formula": "CaGa2", "space_group": "P6_3/mmc", "share_of_atoms": 0.5, "formation_energy_eV_per_atom": -0.601, "structure_is_from": "the Materials Project"}, {"formula": "Ag", "share_of_atoms": 0.5}], "energy_above_that_mixture_meV_per_atom": 47}, "notes_on_the_results": {"notes": ["No lower state came from starting with parallel spins."]}, "run_times": {"relaxation_and_ground_state": ["The learned potential PET-MAD, first guess at the structure, which DFT may not use (6 atoms): 18 s on 4 vCPUs (AMD EPYC).", "r²SCAN single point, 5 runs (6 atoms): from 6 s (256 k-points, light settings) to 19 s (768 k-points) on 4 vCPUs (AMD EPYC), summing to 52 s.", "r²SCAN relaxation (6 atoms, 336 k-points, 6 steps): 23 s on 4 vCPUs (AMD EPYC).", "r²SCAN relaxation (6 atoms, 768 k-points, 4 steps): 10 s on 16 vCPUs (AMD EPYC).", "r²SCAN single point with band energies (6 atoms, 420 k-points, bands at 315 k-points): 14 s on 16 vCPUs (Intel Xeon).", "Together these used 13 vCPU-minutes."]}}